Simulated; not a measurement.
{"material": "amorphous Bi₅₉Nb₄₁ oxide", "nominal_atomic_percent": {"Bi": 20.27, "Nb": 14.09, "O": 65.64}, "how_its_cells_were_made": "The learned potential PET-MAD-S 1.6 cooled 6 melts of about 99 atoms (starting temperature 3700 to 4300 K) at 82 to 94 K/ps, with its pressure corrected to DFT's, to 45% of their starting temperature, and then to 300 K in a few ps. VASP, in r²SCAN+rVV10 without spin, then relaxed each glass's atoms and volume at 0 K. Springs kept the hot anions from pairing. So fast a quench leaves more disorder than a real glass has, and the composition may really crystallise or unmix.", "cell": "Number 1 of 6. One cell's values scatter about the glass's.", "atoms_in_the_cell": {"Bi": 20, "Nb": 14, "O": 65}, "structure": {"method": "A learned potential's quench, last relaxed in r²SCAN+rVV10 by our DFT code.", "cubic_cell_side_angstrom": 11.58, "positions_angstrom": {"Bi": [[11.42, 6.53, 0.56], [3.04, 7.49, 10.81], [8.82, 6.7, 7.11], [2.59, 7.32, 6.21], [9.22, 1.0, 3.82], [1.44, 10.87, 0.5], [3.08, 11.0, 9.07], [2.09, 5.66, 3.01], [11.37, 8.81, 8.78], [8.25, 6.55, 2.81], [11.34, 8.36, 3.88], [5.41, 4.71, 2.02], [8.6, 3.15, 9.26], [6.68, 7.8, 11.39], [2.57, 3.04, 8.81], [4.41, 8.54, 2.81], [0.16, 2.63, 5.89], [5.97, 2.18, 7.08], [8.93, 10.09, 6.68], [2.43, 1.86, 3.18]], "Nb": [[0.15, 2.53, 0.07], [0.78, 10.96, 5.61], [6.43, 11.28, 9.21], [8.08, 0.34, 0.22], [4.98, 5.6, 8.63], [4.61, 0.07, 1.05], [0.15, 5.3, 8.79], [7.85, 3.95, 5.08], [10.68, 3.99, 2.6], [9.76, 9.29, 0.83], [11.22, 1.09, 8.91], [5.35, 8.57, 7.59], [3.97, 4.29, 5.48], [7.43, 10.08, 2.93]], "O": [[10.71, 0.68, 5.65], [9.78, 3.37, 4.22], [6.57, 8.41, 3.25], [7.67, 2.05, 4.71], [7.02, 4.74, 3.35], [9.88, 11.24, 0.54], [3.53, 2.92, 6.6], [5.61, 6.15, 10.29], [5.99, 11.55, 11.21], [4.26, 5.83, 6.68], [11.4, 5.94, 2.87], [0.86, 0.91, 10.4], [0.82, 10.27, 3.88], [9.32, 9.49, 2.84], [8.48, 8.25, 5.76], [11.19, 6.47, 7.41], [5.66, 3.88, 8.41], [3.94, 7.63, 8.47], [3.77, 3.64, 3.67], [10.05, 4.94, 9.44], [4.88, 0.83, 8.65], [4.54, 1.73, 1.64], [7.92, 10.9, 4.57], [6.68, 6.31, 1.29], [10.24, 2.04, 10.45], [0.85, 3.59, 10.1], [8.93, 7.56, 0.73], [9.34, 8.54, 8.29], [1.64, 1.14, 5.12], [8.08, 10.93, 10.04], [1.23, 4.19, 7.62], [6.67, 10.07, 7.63], [4.37, 6.28, 3.01], [4.47, 8.56, 5.95], [6.43, 7.07, 7.82], [3.29, 5.07, 9.26], [1.35, 1.55, 1.18], [2.33, 5.35, 5.2], [1.08, 1.43, 7.73], [7.82, 2.02, 11.3], [7.94, 3.67, 6.93], [3.07, 10.79, 1.91], [0.83, 3.29, 3.57], [10.13, 2.34, 7.95], [7.71, 0.44, 2.13], [10.72, 8.9, 10.8], [4.71, 8.36, 0.67], [2.01, 10.17, 6.72], [5.56, 10.6, 2.41], [1.9, 6.96, 1.0], [11.39, 8.6, 1.71], [9.27, 4.91, 1.83], [4.9, 9.82, 9.24], [5.86, 4.06, 5.47], [1.92, 7.65, 4.05], [7.74, 9.79, 0.9], [7.39, 1.24, 8.43], [11.01, 9.6, 6.08], [3.29, 0.08, 11.11], [10.76, 10.93, 8.59], [2.09, 9.39, 10.39], [8.81, 5.58, 5.11], [0.41, 4.25, 0.96], [0.87, 6.63, 9.91], [10.4, 2.42, 1.55]]}}, "density": {"method": "The volume that VASP's r²SCAN+rVV10 gave after the learned potential's quench.", "known_error": "It was 4% from the measured density (root mean square) in 45 oxide glasses and dense films.", "g_per_cm3": 6.97}, "thermal_conductivity": {"method": "Calculated by the harmonic theory of Allen and Feldman, in r²SCAN+rVV10 without spin, by our plane-wave PAW DFT code. That relaxed the cell's atoms again at its volume, to 0.003 eV/Å, and found its force constants by perturbation theory, at 500 eV and Γ. They were interpolated to 4×4×4 wavevectors, with the long-ranged forces of the Born charges. A mode's diffusivity sums its couplings to the others by the heat flux, and we gave that sum's delta function a Gaussian's standard deviation of 0.94 meV, which is four spacings of the lower half of the modes. The modes have Bose–Einstein statistics, and the structure is frozen at every temperature. Anharmonicity, the long free paths of sound waves, any electrons' heat and a film's interfaces are left out.", "known_error": "It usually reads low, and it failed its check on films. For about 55 bulk oxide glasses at room temperature, it gave a median 0.8 of the measured value, and 0.65 to 1.1 for eight in ten. About a quarter of those were measured as diffusivities, which we multiplied by our own heat capacities. For 19 oxide and nitride films the median was 0.8 too, but that range was 0.5 to 1.6, and it predicted the changes between one laboratory's films no better than assuming none. In–Zn and In–Ga–Zn oxides read 0.45 to 0.75, and no oxide of Hf or Zr could be checked. Other temperatures are nearly unchecked, and the cold values can be much lower still, as Si₃N₄'s was at 100 K.", "at_300_k_w_per_m_k": 0.582, "along_x_y_and_z_at_300_k_w_per_m_k": [0.587, 0.582, 0.576], "by_temperature_w_per_m_k": {"100 K": 0.299, "150 K": 0.406, "200 K": 0.485, "250 K": 0.541, "300 K": 0.582, "400 K": 0.632, "500 K": 0.66, "600 K": 0.676}}, "dielectric_response": {"method": "Perturbation theory in r²SCAN+rVV10 by our DFT code, on a shifted 2×2×2 mesh, with the ions' part from the harmonic modes at Γ. One soft mode can dominate that part in a cell.", "known_error": "These weren't themselves checked against measurements. In 356 oxide cells both constants were a median 2% above those of a method in VASP, whose static constant erred by about 25% against measured oxides. That one was 1.6 to 1.8 times too high for five of nine films with much La or Zr, and only 0.4 to 0.6 of the four highest measured constants, those of Nb₂O₅, SrTa₂O₆, LaLuO₃ and a bismuth borate.", "electronic_dielectric_constant": 5.0, "static_dielectric_constant": 33.1, "mean_born_charges_e": {"Bi": 4.41, "Nb": 5.75, "O": -2.6}}, "run_times": ["r²SCAN+rVV10 relaxation, perturbation theory with a field and Allen–Feldman sums in our DFT code (99 atoms): 763 s on 16 vCPUs (AMD EPYC)."]}